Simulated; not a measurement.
{"material": "amorphous P₁O₁.₈₂N₀.₄₅ on monolayer MoSe₂", "family": "amorphous insulators on monolayer channels", "design": {"channel": "MoSe2", "host": "P", "guest": null, "share": 0.4, "nitrogen": 0.2}, "method": "Our DFT code. PAW at 500 eV. The learned potential PET-MAD quenches 16 films of the insulator, with some water on their faces, and lays one sheet on each. r²SCAN+rVV10 relaxes these periodic stacks for up to about eight steps. They line up the two sides' potentials in r²SCAN. The insulator's edges are medians over six cells of the glass alone, which PET-MAD quenches and r²SCAN relaxes, from PBE0 with 1/ε∞ of exact exchange in a snapshot of their vibrations. The channel's are HSE06's, with spin–orbit shifts. VASP gives ε∞, the channel's lattice and those shifts.", "check_against_measurements": {"summary": "This method failed its check, against 20 barriers for holes by photoemission on MoS₂ and WS₂ of one or more layers. A change of insulator was 1.31 eV off (root mean square), where 0.5 was allowed and predicting no change gives 1.28. The values were 1.0 eV off, and the worst, one each of TiO₂ and ZnO, 2.5 eV. Three changes of channel on silica were 0.95 eV off, against 0.57. Six conduction edges by internal photoemission were from 0.4 eV too low to 1.4 eV too high. These figures are from before hydrogen was tethered to the anions in the melt. The channel's gap, which the barrier for electrons subtracts, is unchecked, as are the density, the permittivity and the bonds.", "properties": {}}, "no_result": "Only 3 of the 6 cells of the glass could be calculated.", "run_times": ["r²SCAN and HSE06 on the channel in our DFT code, 2 runs (3 to 12 atoms): 10 to 58 s each on 16 vCPUs (AMD EPYC).", "melt, quench and vibrations of the glass with PET-MAD, 6 runs (111 atoms): 2,240 to 2,993 s each on 4 vCPUs (AMD EPYC).", "r²SCAN relaxation of the glass in our DFT code, 3 runs (111 atoms): 408 to 1,732 s each on 16 vCPUs (AMD EPYC, Intel Xeon).", "levels of the glass in our DFT code, once with HSE06 and twice with dielectric-dependent PBE0, 3 runs (111 atoms): 222 to 278 s each on 16 vCPUs (AMD EPYC).", "r²SCAN relaxation of the glass in our DFT code, with no result, 3 runs: 1,054 to 1,253 s each on 16 vCPUs (AMD EPYC).", "melt and quench of the film with PET-MAD, 16 runs (146 atoms): 1,231 to 2,948 s each on 4 vCPUs (AMD EPYC, Intel Xeon).", "relaxation of the sheet on the film with PET-MAD and D3, 16 runs (182 atoms): 419 to 776 s each on 4 vCPUs (AMD EPYC, Intel Xeon).", "r²SCAN+rVV10 relaxation of the stack in our DFT code, 16 runs (182 atoms): 80 to 400 s each on 16 vCPUs (AMD EPYC, Intel Xeon)."]}